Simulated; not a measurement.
{"property": "capture of carriers at a defect's level", "host": "β-Ga₂O₃", "formula": "Ga2O3", "space_group": "C2/m", "defect": "C on a site of O next to an interstitial Ga", "symbol": "C_O–Ga_i", "level": "(+2/+1)", "lies_on": "site 1 of O's 3 kinds (3 Ga at a mean 1.91 Å in the crystal)", "method": "Every value is calculated by DFT, and not measured, in our plane-wave PAW DFT code. Each is under its method's name: the screened hybrid HSE06; DD-r²SCAN, which is r²SCAN with a share of 1/ε∞ = 0.265 of unscreened exact exchange; the middle-range hybrid HISS; or plain r²SCAN, whose gap is too narrow. The cell has 170 sites, on r²SCAN's lattice, with one mean-value k-point and smooth cutoffs centred on 510 eV (HSE06 and HISS) and 540 eV (DD-r²SCAN and r²SCAN). Each charge's start came from a search of many sites, shapes and spins in r²SCAN and HSE06, on an earlier build. HSE06 relaxed those starts. To find two states that a downhill path joins, one charge's structure is then given the other charge and relaxed. Each method relaxed both states at those spins, and followed each along the line through the minima, with closed shells kept unpolarised. Lower electronic states were searched for at both minima's structures, and not at the other points. The points take a looser SCF tolerance than the default, which moved a test's energy by under 0.2 meV. Where the carrier leaves its orbital on the defect, the difference of the two curves is extended as a straight line. Levels have Kumagai and Oba's correction (Phys. Rev. B 89, 195205), and count from that method's own band edges. The ions beyond the cell are added, as a second vibration that a point charge displaces, to the relaxation energies, Huang–Rhys factors, light, barriers and cross-sections. Cross-sections follow Alkauskas, Yan and Van de Walle (Phys. Rev. B 90, 075202), on each method's anharmonic curves. All take HSE06's electron–phonon coupling with the bands within 26 meV of the edge, uncorrected for the cell's charge, and a point charge's Sommerfeld factor at HSE06's harmonic mean mass. That analysis is by our own code. There is no spin–orbit coupling, dispersion term, vibrational entropy or narrowing of the gap by vibrations.", "lab_check": {"result": "This kind missed most of the marks that were set before it was compared with measurements. Only its levels passed. The figures are HSE06's, mostly for Si, Ge and GaN, and no gate oxide or silicon nitride was checked.", "levels": "Passed in HSE06 and DD-r²SCAN, and missed in the other two. 55 of 57 were found, and missed by 0.13 eV on average (10% of the gap), and by up to 0.67. DD-r²SCAN's missed by 0.13, HISS's by 0.18 and r²SCAN's by 0.28. Differences within a host missed by 0.14 eV, which is 90% of their mean size, though those over 0.2 eV had the right sign in 93% of pairs. The only three in oxides (Ga₂O₃ and ZnO) were all about 0.4 eV too shallow (34 to 71% of their depth). HSE06's gaps of GaN and AlN are 8% too narrow, and the other hybrids' 5 to 16% too wide. Oxides' gaps may be further off.", "relaxation_energies": "Missed. 20 were too large by 0.17 eV on average (53% of the measured mean), as an offset and not a factor, and the other hybrids' were larger still. In GaN about 0.07 eV of that comes from how the measured ones are defined. Changes within a host were good to 28%, and those over 0.1 eV had the right sign in 96% of pairs. Ten phonon energies were 37% too low, largely as they leave out the ions beyond the cell.", "light": "Missed. All 16 energies were too low, by 0.45 eV on average (17%; DD-r²SCAN's missed by 12% and HISS's by 11%) and by up to 1.3 in ZnO, though changes over 0.2 eV within a host all had the right sign. Ten widths in GaN were within 11% on average, but their order was unreliable.", "cross_sections": "Missed badly. 30 of 44 got a value. The 16 that release under three times their relaxation energy were off by a median factor of 10, and by up to 10⁵. The other 14 were off by a median factor of about 6,000, and by up to 10¹⁰ or more, nearly all too low, as were all 7 at attractive centres.", "barriers": "Missed. The cross-sections' own had a value for only 11, which missed by 0.02 eV on average, or as much as their size. Of the 16 classical barriers on the curves, 8 were under 0.1 eV, and the rest were 0.12 to 2.3 eV. So a high barrier or a small cross-section here doesn't show that the real capture is slow."}, "known_error": "A random sample, of 69 levels of 25 defects, was repeated in HSE06 in a cell about twice as large, at one k-point. In gaps over 2 eV the levels moved by 0.3% of the gap on average, the relaxation energies by 1.5% of their mean and the barriers by 5% of theirs. In narrower gaps those were 1.3%, 7% and 27%, the last mostly in a few cases. Cross-sections typically moved under twofold, but at worst by over 10⁵ (in Ge). By the later, fuller set of those repeats, about one in nine distances between the minima, and one in seven Huang–Rhys factors, moved by 10% or more. Searching 26 crossings in all coordinates changed their barriers by about 20% of their mean, and lowered 5 by over 0.1 eV. In a small cell, VASP's HSE06 repeated 172 sums of the two relaxation energies to 0.3% of their mean in the wider gaps, and to 0.5% in the narrower. In one more it ended in another electronic state, and was 55% higher. A barrier that rests on an extended curve is rough. Searching 61 defects again, with three times the random moves, found a lower state at 7 of their 183 stable charges (4%).", "definitions": "Q is the mass-weighted distance along the straight line from the higher charge's minimum (x = 0) to the lower's (x = 1). A charge's relaxation energy is its energy at the other's structure above its own minimum. Its phonon energy is from the cell's curvature along Q about that minimum, and its Huang–Rhys factor counts the phonons in its relaxation. A barrier on the curves is the least classical energy at which the two states meet, with the carrier at its band's edge. Tunnelling or a crossing off the line can make a real activation energy far lower, and a repulsive centre's field adds to it. Marcus's is (released − λ)²/4λ, for the mean relaxation energy λ, where the two are within twofold. A capture is inverted if it releases more than the final charge's relaxation energy. Light's energies are vertical ones, between the level and that band's edge. They're given where they lie in the gap and both charges keep the carrier on the defect, and don't show that it glows. A width is at half height, for a Gaussian. It takes one vibration along the line for all those in the cell, and so is narrower than they would give wherever soft and stiff ones both take part. A cross-section is for direct capture by many phonons alone, into one final structure, and is the coefficient over √(3kT/m), with the density-of-states mass. It leaves out capture through excited or hydrogen-like states, other vibrations, Auger capture and light, so a real one can be far larger. The carrier is taken to be in its band, though many oxides trap holes by themselves. A host's atom between the sites, with an empty site beside it, has sometimes just swung aside by about 1 Å, with its bonds whole. A small v is a vacancy.", "notes_with_values_in_HSE06_unless_they_name_another_method": ["In this host HSE06 traps a hole with no defect, about 0.24 eV from its band's edge. So a defect binds one only by as much as its level is deeper than that.", "Some of these results are doubtful; see the notes after them."], "band_gap_eV": {"HSE06": 4.21, "DD-r²SCAN": 5.54, "HISS": 5.39, "r²SCAN": 3.02}, "level_above_valence_band_eV": {"HSE06": 1.55, "DD-r²SCAN": 2.35, "HISS": 2.22, "r²SCAN": 0.81}, "distance_between_the_minima_u½Å": {"HSE06": 2.43, "DD-r²SCAN": 2.63, "HISS": 2.69, "r²SCAN": 2.22}, "longest_move_of_an_atom_Å": {"HSE06": 0.13, "DD-r²SCAN": 0.14, "HISS": 0.14, "r²SCAN": 0.12}, "part_of_each_relaxation_energy_from_ions_beyond_the_cell_eV": 0.3, "states": [{"charge": 2, "net_spin_μB": 1, "structure_in_HSE06": "One Ga lies between the sites, with 3 O at 1.82 to 1.96 Å and 1 C at 1.89 Å. One Ga lies between the sites, with 1 C at 1.85 Å, 3 O at 1.85 to 1.90 Å and 1 Ga at 2.54 Å. One C lies on a 3-fold site of O, with 4 Ga at 1.85 to 2.08 Å. A 4-fold site of Ga is empty, 1.10 Å from the Ga, 1.81 Å from the Ga and 1.74 Å from the C.", "relaxation_energy_eV": {"HSE06": 0.99, "DD-r²SCAN": 1.1, "HISS": 1.15, "r²SCAN": 0.87}, "phonon_energy_meV": {"HSE06": 31, "DD-r²SCAN": 31, "HISS": 31, "r²SCAN": 31}, "Huang_Rhys_factor": {"HSE06": 26.0, "DD-r²SCAN": 30.0, "HISS": 31.0, "r²SCAN": 22.0}}, {"charge": 1, "net_spin_μB": 0, "structure_in_HSE06": "One Ga lies between the sites, with 3 O at 1.84 to 1.98 Å and 1 C at 1.87 Å. One Ga lies between the sites, with 1 C at 1.83 Å, 3 O at 1.87 to 1.93 Å and 1 Ga at 2.52 Å. One C lies on a 3-fold site of O, with 4 Ga at 1.83 to 1.95 Å. A 4-fold site of Ga is empty, 1.10 Å from the Ga, 1.76 Å from the Ga and 1.81 Å from the C.", "relaxation_energy_eV": {"HSE06": 1.07, "DD-r²SCAN": 1.17, "HISS": 1.22, "r²SCAN": 0.97}, "phonon_energy_meV": {"HSE06": 34, "DD-r²SCAN": 33, "HISS": 34, "r²SCAN": 35}, "Huang_Rhys_factor": {"HSE06": 27.0, "DD-r²SCAN": 30.0, "HISS": 31.0, "r²SCAN": 23.0}}], "electron_capture": {"reaction": "C_O–Ga_i(+2) + e⁻ → C_O–Ga_i(+1)", "centre": "attractive", "energy_released_eV": {"HSE06": 2.66, "DD-r²SCAN": 3.19, "HISS": 3.17, "r²SCAN": 2.21}, "Marcus's_barrier_eV": {"HSE06": 0.64, "DD-r²SCAN": 0.93, "HISS": 0.83, "r²SCAN": 0.45}, "emitted_light_eV": {"HSE06": 1.59, "DD-r²SCAN": 2.02, "HISS": 1.95, "r²SCAN": 1.24}, "its_width_at_0_K_eV": {"HSE06": 0.52, "DD-r²SCAN": 0.54, "HISS": 0.55, "r²SCAN": 0.51}, "absorbed_light_that_frees_the_carrier_eV": {"HSE06": 3.66, "DD-r²SCAN": 4.29, "HISS": 4.31}, "doubts_on_the_cross_section": "The coupling along the line is very weak, as it is where symmetry forbids it, so other vibrations, or a band just past the edge, may carry the capture. An attractive centre often captures much faster through its hydrogen-like states.", "direct_multiphonon_cross_section_at_300_K_cm²": {"HSE06": 1.6e-23, "DD-r²SCAN": "under 1e-24", "HISS": "under 1e-24", "r²SCAN": 1.1e-21}, "in_HSE06": {"coupling_eV_per_u½Å": 0.0003, "coupling_taken_at": "C_O–Ga_i(+1)", "Sommerfeld_factor_at_300_K": 15.0, "coefficient_at_300_K_cm³_per_s": 3.6e-16, "cross_section_cm²": {"150 K": 2.1e-24, "450 K": 1.3e-22}, "its_activation_energy_near_300_K_eV": 0.12}}, "hole_capture": {"reaction": "C_O–Ga_i(+1) + h⁺ → C_O–Ga_i(+2)", "centre": "repulsive", "energy_released_eV": {"HSE06": 1.55, "DD-r²SCAN": 2.35, "HISS": 2.22, "r²SCAN": 0.81}, "barrier_rests_on_an_extended_curve_in": "DD-r²SCAN and HISS", "barrier_on_the_curves_eV": {"HSE06": 0.09, "r²SCAN": 0.0}, "Marcus's_barrier_eV": {"HSE06": 0.06, "DD-r²SCAN": 0.33, "HISS": 0.23, "r²SCAN": 0.0}, "emitted_light_eV": {"HSE06": 0.55, "DD-r²SCAN": 1.25, "HISS": 1.08}, "its_width_at_0_K_eV": {"DD-r²SCAN": 0.51, "HISS": 0.52}, "absorbed_light_that_frees_the_carrier_eV": {"HSE06": 2.62, "DD-r²SCAN": 3.52, "HISS": 3.44, "r²SCAN": 1.78}, "doubts_on_the_cross_section": "A point charge overstates the repulsion of so heavy or weakly screened a carrier.", "direct_multiphonon_cross_section_at_300_K_cm²": {"HSE06": 3.5e-21, "DD-r²SCAN": 2.8e-24, "HISS": 3.7e-23, "r²SCAN": 2.4e-20}, "its_range_among_the_hybrids_in_decades": 3.1, "in_HSE06": {"coupling_eV_per_u½Å": 0.0085, "coupling_taken_at": "C_O–Ga_i(+2)", "Sommerfeld_factor_at_300_K": 1.4e-05, "coefficient_at_300_K_cm³_per_s": 2.1e-14, "cross_section_cm²": {"150 K": 7.5e-23, "450 K": 2.5e-20}, "its_activation_energy_near_300_K_eV": 0.13}}, "agreement_between_methods": {"the_level_lies": {"in the gap's lower half": "HSE06, DD-r²SCAN, HISS and r²SCAN"}, "the_lower_barrier_on_the_curves_is": {"the hole's": "HSE06, DD-r²SCAN, HISS and r²SCAN"}, "the_electron's_capture_is": {"inverted": "HSE06, DD-r²SCAN, HISS and r²SCAN"}, "the_hole's_capture_is": {"inverted": "HSE06, DD-r²SCAN and HISS", "not inverted": "r²SCAN"}, "range_of_λ_among_the_hybrids_as_percent_of_its_mean": 13}, "atoms_in_HSE06": {"orbital_that_takes_the_carrier": "By Löwdin's projections at x = 0.5 and one k-point, which can make like atoms differ, it has 53% on C1 (mostly p), 6% on Ga4 (mostly p), 6% on Ga3 (mostly p), 5% on O9 (mostly p) and 5% on O8 (mostly p), and 2% on the half of the atoms that is furthest from the defect.", "bonds_and_near_distances_that_change_most_Å_from_+2_to_+1": ["Ga5–O4 2.431 → 2.300", "Ga4–C1 2.076 → 1.945", "O5–Ga5 2.410 → 2.285", "Ga3–C1 2.065 → 1.944", "Ga4–O7 2.059 → 2.159", "Ga3–O7 2.063 → 2.160"], "columns": "atom | place at x = 0, in Å from the defect's middle | move to x = 1, in Å | moments at x = 0 and 1, in μB | Bader charges likewise", "nearest_atoms": ["Ga1 | -1.29 -0.01 -0.23 | 0.03 0.00 0.05 | 0.03 0.00 | 1.76 1.72", "Ga2 | 1.48 0.01 -0.17 | -0.07 0.00 0.04 | 0.04 0.00 | 1.68 1.61", "C1 | 0.09 0.00 1.05 | -0.01 0.00 0.07 | 0.51 0.00 | -1.35 -1.63", "O1 | -1.36 -1.61 -1.10 | 0.00 0.00 0.02 | 0.01 0.00 | -1.33 -1.34", "O2 | -1.36 1.59 -1.10 | 0.00 0.00 0.01 | 0.01 0.00 | -1.33 -1.34", "O3 | 1.35 0.00 -2.02 | -0.03 0.00 0.02 | 0.00 0.00 | -1.34 -1.34", "O4 | 2.66 1.48 -0.06 | 0.02 -0.03 -0.02 | 0.01 0.00 | -1.34 -1.35", "O5 | 2.66 -1.46 -0.07 | 0.02 0.02 -0.02 | 0.01 0.00 | -1.34 -1.35", "O6 | -3.25 -0.01 -0.09 | 0.00 0.00 0.01 | 0.00 0.00 | -1.34 -1.35", "Ga3 | -0.19 -1.54 2.41 | 0.04 0.00 -0.12 | 0.07 0.00 | 1.96 1.90", "Ga4 | -0.19 1.54 2.42 | 0.04 0.00 -0.12 | 0.07 0.00 | 1.97 1.90", "Ga5 | 3.39 0.00 -1.84 | -0.04 0.00 0.11 | 0.00 0.00 | 1.98 2.00", "O7 | -0.33 0.00 3.77 | 0.02 0.00 0.02 | 0.01 0.00 | -1.34 -1.35", "O8 | 0.16 -2.99 1.12 | 0.02 -0.09 -0.02 | 0.05 0.00 | -1.32 -1.34", "O9 | 0.16 2.99 1.12 | 0.02 0.09 -0.02 | 0.05 0.00 | -1.32 -1.34"]}, "curves_in_HSE06": {"columns": "x | Q in u½Å | the cell's energy in eV above its own minimum, of C_O–Ga_i(+2) | of C_O–Ga_i(+1). Brackets mark a point that the curve leaves out, as one charge's electrons are changing their state there or before it, and a dash one that wasn't obtained.", "points": ["-1.99 | -4.82 | 2.591 | (5.941)", "-1.44 | -3.51 | 1.393 | 4.226", "-0.94 | -2.28 | 0.595 | 2.755", "-0.45 | -1.09 | 0.138 | 1.590", "0.00 | 0.00 | 0.000 | 0.776", "0.25 | 0.61 | 0.043 | 0.442", "0.50 | 1.21 | 0.174 | 0.199", "0.75 | 1.82 | 0.392 | 0.050", "1.00 | 2.43 | 0.697 | 0.000", "1.42 | 3.44 | 1.394 | 0.145", "1.85 | 4.48 | (2.269) | 0.606", "2.28 | 5.54 | – | 1.405", "2.73 | 6.63 | – | 2.604"]}, "host_crystal": {"primitive_cell_Å": ["0.0000 3.0398 0.0000", "-1.3888 0.0000 5.6410", "6.1283 -1.5199 0.0022"], "supercell_matrix": [[-2, -2, -1], [-4, 1, 0], [1, -1, -2]], "nearest_image_Å": 12.6, "means_over_directions_in_r²SCAN": {"optical_permittivity": 3.78, "static_permittivity": 11.0, "mean_longitudinal_optical_phonon_meV": 80}, "masses_of_one_band_and_valley_in_HSE06": {"electron": {"density_of_states": 0.27, "harmonic_mean": 0.27}, "hole": {"density_of_states": 3.7, "harmonic_mean": 3.6}}}, "notes_on_the_results": {"notes_with_values_in_HSE06_unless_they_name_another_method": ["This C_O–Ga_i(+2) lies 0.20 eV above the lowest that was found at that charge, and so is metastable. The level between the two charges' lowest states is at 1.75 eV from the valence band's edge.", "C_O–Ga_i(+2) is never the lowest charge (a negative U), by at least 0.22 eV: +3 and +1 are equal at 1.97 eV from the valence band's edge, though their lowest states and its own aren't all on one kind of site."]}, "run_times": ["HSE06 relaxation and search for lower electronic states in our DFT code, 4 runs (171 atoms): 22 to 35 s each on one H100.", "HSE06 in our DFT code: both charges' relaxations, the points of both curves, and the searches for lower electronic states (171 atoms): 180 s on one H100.", "HSE06 relaxation of the perfect supercell, and band edges in the primitive cell, in our DFT code (170 atoms): 19 s on one H200.", "HSE06 electron–phonon couplings with the band edges in our DFT code (171 atoms): 170 s on one H100.", "DD-r²SCAN in our DFT code: both charges' relaxations, the points of both curves, and the searches for lower electronic states (171 atoms): 267 s on one H100.", "DD-r²SCAN relaxation of the perfect supercell, and band edges in the primitive cell, in our DFT code (170 atoms): 17 s on one H200.", "HISS in our DFT code: both charges' relaxations, the points of both curves, and the searches for lower electronic states (171 atoms): 297 s on one H100.", "HISS relaxation of the perfect supercell, and band edges in the primitive cell, in our DFT code (170 atoms): 51 s on one H200.", "r²SCAN in our DFT code: both charges' relaxations, the points of both curves, and the searches for lower electronic states (171 atoms): 1,513 s on 32 vCPUs (Intel Xeon Platinum 8375C).", "r²SCAN relaxation of the perfect supercell, and band edges in the primitive cell, in our DFT code (170 atoms): 20 s on 32 vCPUs (AMD EPYC)."]}